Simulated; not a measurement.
{"formula": "Ti3ZnAl", "space_group": "Cmcm", "property": "electric field gradients and quadrupole couplings", "method": {"name": "r²SCAN", "program": "dft", "known_error": "In our tests on 74 crystals, none a known magnet or with a U, 83 quadrupole couplings lay typically 10% from the measured ones, but small ones can be far off, and in four salts with nearly degenerate d orbitals Fe's Mössbauer splittings were mostly 1.6 to 3 times too large."}, "notes": ["The gradients are for atoms at rest. Vzz is the tensor's principal value of largest size. A coupling is the size of eQVzz/h, for the isotope's tabulated quadrupole moment Q (Stone, IAEA, INDC(NDS)-0833, 2021). A site's number counts its element's sites in the structure's order.", "The gradients are those of the magnetic state, whose order, uneven filling of the orbitals or slight distortion can give a site a gradient or an asymmetry that the structure's symmetry forbids. Where it makes a site's atoms differ, the largest is given. An NQR line leaves out the hyperfine field of that order, which would split it.", "The remaining notes are on the crystal's structure and ground state.", "r²SCAN can give a metal moments that are too large, or that the real one lacks, and can choose the wrong order."], "caution": "Some of these results are doubtful; see the notes after them.", "structure": {"cell": {"a": 3.889, "b": 21.329, "c": 3.891}, "sites": [["Ti", "4c", 0, 0.0516, 0.25], ["Ti", "4c", 0, 0.2503, 0.25], ["Ti", "4c", 0, 0.4476, 0.25], ["Zn", "4c", 0, 0.8477, 0.25], ["Al", "4c", 0, 0.652, 0.25]], "relaxed_in": "r²SCAN", "starting_structure": "a calculated one from the Alexandria database"}, "values": {"sites": {"Ti1": {"Vzz_1e21_V_per_m2": -1.7, "asymmetry": 0.08, "isotope": "49Ti", "quadrupole_coupling_size_MHz": 10.1, "highest_NQR_line_MHz": 2.17}, "Ti2": {"Vzz_1e21_V_per_m2": null}, "Ti3": {"Vzz_1e21_V_per_m2": -1.53, "asymmetry": 0.12, "isotope": "49Ti", "quadrupole_coupling_size_MHz": 9.11, "highest_NQR_line_MHz": 1.95}, "Zn": {"Vzz_1e21_V_per_m2": -5.74, "asymmetry": 0.03, "isotope": "67Zn", "quadrupole_coupling_size_MHz": 16.9, "highest_NQR_line_MHz": 5.08}, "Al": {"Vzz_1e21_V_per_m2": -3.05, "asymmetry": 0.03, "Vzz_axis": "along b", "isotope": "27Al", "quadrupole_coupling_size_MHz": 10.8, "highest_NQR_line_MHz": 3.24}}}, "ground_state": {"method": "r²SCAN", "program": "dft", "energy_above_hull_meV_per_atom": 23, "magnetic_order": "antiferromagnetic"}, "notes_on_the_results": {"notes": ["In 10²¹ V/m², Vzz comes out as −0.12 (asymmetry 0.13) at Ti2. That isn't given as a value, since it changes much with the k-points.", "By Löwdin's projections, Al's p orbital along the axis of Vzz holds 1.09 electrons, and the two across it 0.96 each on average. These counts move charge from anions to cations, so they compare only between sites with like neighbours, and to about 0.03 electron. In our tests an imbalance of under 0.2 electron followed the gradient poorly.", "At Ti1, Ti3 and Zn, a coarser mesh of k-points may change the gradient by up to a quarter, or by 0.04 × 10²¹ V/m² where it is small."]}, "run_times": {"this_property": ["r²SCAN single point with electric field gradients, 2 runs (20 atoms, spin-polarised): 53 s (308 k-points) and 80 s (576 k-points) on 16 vCPUs (AMD EPYC).", "r²SCAN single point (20 atoms, 308 k-points, spin-polarised): 56 s on 16 vCPUs (AMD EPYC).", "Together these used 50 vCPU-minutes."]}}